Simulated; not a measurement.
{"formula": "MgAs4", "space_group": "P2_1/c", "property": "elastic stiffness", "method": {"name": "r²SCAN, from the stresses under strains of about 1% with the atoms relaxed, at 0 K", "program": "dft", "known_error": "In our tests of r²SCAN on semiconductors and insulators without moments, the bulk modulus was typically 6% from the measured one (167 crystals), and the shear modulus 4%, mostly too high (57). The strained cells have tetrahedra with Blöchl's correction."}, "notes": ["The constants are the independent ones, in Voigt's notation, with x along a and y in the plane of a and b.", "The first three moduli are a polycrystal's, as Hill's means of Reuss's and Voigt's bounds, and they give the sound speeds and the Debye temperature. The hydrostatic bulk modulus is a single crystal's, in the limit of zero pressure. The minimum conductivity is Cahill's estimate of what vibrations alone would carry in the same solid fully disordered, at high temperature, and isn't the crystal's.", "An elastically stable crystal can still have unstable vibrations."], "caution": "The crystal's structure or ground state is in some doubt; see the notes after the results.", "structure": {"cell": {"a": 5.38, "b": 5.475, "c": 8.054, "beta": 98.64}, "sites": [["Mg", "2a", 0, 0, 0], ["As", "4e", 0.2295, 0.2077, 0.7518], ["As", "4e", 0.3886, 0.622, 0.0951]], "relaxed_in": "r²SCAN", "starting_structure": "a calculated one from the Alexandria database"}, "values": {"bulk_modulus_GPa": 50.0, "shear_modulus_GPa": 30.9, "young_modulus_GPa": 77.0, "poisson_ratio": 0.24, "elastically_stable": true, "elastic_constants_GPa": {"C11": 78.9, "C12": 36.2, "C13": 29.5, "C22": 81.3, "C23": 30.5, "C33": 101, "C44": 38.5, "C55": 26.9, "C66": 39.8, "C15": -4.4, "C25": 1.7, "C35": -8.5, "C46": -1.4}, "density_g_per_cm3": 4.59, "hydrostatic_bulk_modulus_GPa": 49.7, "bulk_modulus_bounds_GPa": [49.7, 50.4], "shear_modulus_bounds_GPa": [29.9, 32.0], "universal_anisotropy_index": 0.38, "bulk_over_shear_modulus": 1.62, "young_moduli_along_x_y_z_GPa": [59.5, 60.5, 83.0], "linear_compressibilities_along_x_y_z_per_TPa": [7.56, 6.66, 5.92], "longitudinal_sound_speed_km_per_s": 4.46, "transverse_sound_speed_km_per_s": 2.6, "mean_sound_speed_km_per_s": 2.88, "debye_temperature_K": 300, "minimum_lattice_thermal_conductivity_W_per_m_K": 0.66}, "measured": ["Measured on MgAs4 (P41212): density 4.62 g/cm³."], "ground_state": {"method": "r²SCAN", "program": "dft", "energy_above_hull_meV_per_atom": 0, "magnetic_order": "none"}, "notes_on_the_results": {"notes": ["The remaining notes are on the crystal's structure and ground state.", "In r²SCAN, a gap as narrow as this crystal's is often half the real one, or less."]}, "run_times": {"this_property": ["r²SCAN relaxation in a fixed cell for the elastic constants, 8 runs (10 atoms, 1,521 k-points): from 40 s (4 steps) to 96 s (5 steps) on 16 vCPUs (AMD EPYC), summing to 7.8 min."]}}